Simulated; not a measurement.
{"formula": "Ga7AlAs8", "space_group": "F-43m", "property": "point defect", "of": {"defect": "O on As's site", "site": ["As", "16e", 0.3751, 0.3751, 0.3751]}, "method": {"name": "HSE06 supercell at one k-point, with the atoms relaxed from where r²SCAN left them after a search in PBEsol, and corrected for its size, with r²SCAN's changes of energy in a larger supercell of 128 atoms", "program": "VASP 6.6.1, with our DFT code for the band gap and the permittivities, and pydefect 0.10.1 for the correction", "known_error": "Twenty donors' levels were 0.13 eV from measured ones on average, but the eight deeper than 0.1 eV were 0.3 off and the worst 1.2; those tests had no larger supercell and no relaxation in the hybrid."}, "notes": ["Only the nearest neighbours are listed, so longer bonds may be left out. An element's sites are numbered in the order in which the structure lists them."], "caution": "Some of these results are doubtful; see the notes after them.", "values": {"host_band_gap_eV": 1.46, "stable_charges": [1, 0, -1], "transition_levels": [{"charges": "+1/0", "above_valence_band_eV": 0.77, "below_conduction_band_eV": 0.69}, {"charges": "0/-1", "above_valence_band_eV": 0.9, "below_conduction_band_eV": 0.56}], "capture_of_a_carrier": {"charge_before": 0, "captures": "hole", "zero_phonon_line_eV": 0.77, "relaxation_energy_eV": 0.08, "mean_phonon_energy_meV": null, "huang_rhys_factor": null, "classical_barrier_to_nonradiative_capture_eV": null, "emission_peak_if_radiative_eV": 0.69, "emission_width_at_300_K_eV": 0.15}}, "structure": {"cell": {"a": 11.337}, "sites": [["Ga", "4a", 0, 0, 0], ["Ga", "24g", 0.0002, 0.25, 0.25], ["Al", "4b", 0.5, 0.5, 0.5], ["As", "16e", 0.3751, 0.3751, 0.3751], ["As", "16e", 0.875, 0.875, 0.875]], "relaxed_in": "r²SCAN", "starting_structure": "an ordered model of a disordered alloy, made by putting other elements into a structure from the Materials Project or the Crystallography Open Database and relaxing it with the learned potential PET-OMat"}, "ground_state": {"method": "r²SCAN", "program": "our DFT code", "energy_above_hull_meV_per_atom": 1, "magnetic_order": "none"}, "notes_on_the_results": {"notes": ["Charges from +1 to −1 were calculated, in a supercell of 64 atoms whose images lie 11.3 Å apart. There, at one mean-value k-point, away from Γ, VASP relaxed 19 defect structures with PBEsol, and then, with r²SCAN, the best at each charge that the defect held. A relaxation stops, often at its first step in the second functional, once it is predicted to gain under 4 meV more in the first or 8 meV in the second, and that gain is counted. One that runs out of steps may have up to 50 meV left. The size correction (after Kumagai and Oba) uses a static permittivity of 13.1. Each of two sites of As had its own search through the charges. The numbers here are for the site As1, on which the defect costs least in r²SCAN, to within 0.05 eV, at a charge of 0.", "VASP then relaxed the perfect cell and three of the defect's structures in HSE06, on the same lattice. The perfect cell's atoms hardly moved. The valence-band top is the perfect cell's highest level, moved by r²SCAN's step from its k-point to the true top, and the gap of 1.5 eV is HSE06's by our DFT code.", "With r²SCAN, VASP also relaxed the states that are stable or nearly so in a larger supercell, of 128 atoms whose images lie 16.0 Å apart, and corrected them likewise. That changed their energies by +0.01 eV at +1, 0.00 eV at 0 and −0.07 eV at −1. HSE06 wasn't run in that cell, and its energies at those charges are given the same changes.", "As the Fermi level rises through the gap, the defect's charge goes from +1 to 0, then −1. (+1/0) lies 0.77 eV above the valence-band top and 0.69 eV below the conduction-band bottom. (0/−1) lies 0.90 eV above the valence-band top and 0.56 eV below the conduction-band bottom.", "Counting from the valence-band top, the study from r²SCAN's energies, in the same gap, has (+1/0) at 0.66 eV; (0/−1) at 0.82 eV.", "At a charge of +1, it has 1 Al at 1.89 Å and 3 Ga at 2.29 to 2.40 Å, where As had 3 Ga at 2.45 Å and 1 Al at 2.45 Å. At a charge of 0, with one unpaired electron and 40% of the atoms' spin on one Ga, it has 1 Al at 1.84 Å and 2 Ga at 2.04 to 2.13 Å, where As had 3 Ga at 2.45 Å and 1 Al at 2.45 Å, and lies 0.5 Å off the site. At a charge of −1, it has 1 Al at 1.78 Å and 2 Ga at 1.94 to 2.24 Å, where As had 3 Ga at 2.45 Å and 1 Al at 2.45 Å, and lies 0.8 Å off the site, and one Ga atom has moved 0.9 Å towards the defect's site.", "The defect's own relaxation in HSE06 gained 0.01 eV at +1, 0.02 eV at 0 and 0.02 eV at −1.", "At a charge of 0 the defect can capture a hole from the valence-band top, which frees 0.77 eV. The atoms then move, by 4.1 amu^½ Å in mass-weighted distance, and give 0.08 eV to phonons, so the emission peaks at 0.69 eV. They relax too little within the cell for the phonons' energy to be told from noise, but by a classical estimate the band is 0.15 eV wide at half its height at 300 K. As it came, that energy is 57 meV, for a Huang–Rhys factor of 1.3, which is only for information. The two states' parabolas cross 1.6 eV up, which is the classical barrier to capture without light. Any error in HSE06's gap passes into these energies. With so little relaxation the barrier can't be told from noise either. In our one test, HSE06 put the emission of C in GaN 0.6 eV too low.", "The levels on the other site are only for information, and are from r²SCAN's energies in the first supercell, counted from HSE06's valence-band top. On As2 it costs 0.53 eV more in mid-gap, and has (+1/0) at 0.82 eV; (0/−1) at 1.10 eV.", "The charge 0 is stable by only 0.07 eV, which is within this method's error, so it may not be stable at all.", "The remaining notes are on the crystal's structure and ground state.", "At its size, the gap in r²SCAN is typically 20 to 40% too narrow, by our tests, and can be under half the real one."]}, "run_times": {"this_property": ["Our DFT code, r²SCAN single point (16 atoms, 3×3×3 k-mesh): 10 s on 4 vCPUs (AMD EPYC).", "Our DFT code, HSE06 single point (16 atoms, 4×4×4 k-mesh): 46 s on 16 vCPUs (AMD EPYC).", "Our DFT code, r²SCAN single point with band energies (16 atoms, 4×4×4 k-mesh, bands at 4 k-points): 15 s on 4 vCPUs (AMD EPYC).", "Our DFT code, r²SCAN DFPT Γ-point phonons, permittivity and Born charges with their ground state (16 atoms, 4×4×4 k-mesh, 7×7×7 k-mesh for the density and further k-points of its own for the field's response): 89 s on 16 vCPUs (AMD EPYC).", "pydefect, finite-size charge corrections, 24 runs: 2 to 3 s each on 4 vCPUs, summing to 56 s.", "Its runs, timed or not, include those on the perfect crystal, and the semilocal search for the defect's structures."]}}